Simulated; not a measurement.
{"formula": "Al4B6O15", "space_group": "R3", "property": "point defect", "of": {"defect": "B on Al's site", "site": ["Al", "3a", 0, 0, 0]}, "method": {"name": "HSE06 supercell at one k-point, with the atoms held where r²SCAN left them after a search in PBEsol, and corrected for its size", "program": "VASP 6.6.1, with our DFT code for the band gap and the permittivities, and pydefect 0.10.1 for the correction", "known_error": "This sort of defect wasn't checked systematically, but donors' levels deeper than 0.1 eV were 0.3 eV from measured ones on average, and anion vacancies' 0.5 eV; it binds localised holes less deeply than our study in r²SCAN, by up to 2 eV in the widest gaps."}, "notes": ["An electron that might trap itself beside it wasn't sought.", "The remaining notes are on the crystal's structure and ground state.", "The gap in r²SCAN is typically 20 to 30% too narrow, by our tests."], "caution": "Some of these results are doubtful; see the notes after them.", "values": {"stable_charges": null, "transition_levels": null}, "structure": {"cell": {"a": 11.44, "c": 6.48}, "sites": [["Al", "3a", 0, 0, 0], ["Al", "9b", 0.0243, 0.7675, 0.0578], ["B", "9b", 0.185, 0.0422, 0.3136], ["B", "9b", 0.1968, 0.1356, 0.6579], ["O", "9b", 0.0578, 0.155, 0.1805], ["O", "9b", 0.0702, 0.6844, 0.2594], ["O", "9b", 0.1549, 0.1176, 0.8594], ["O", "9b", 0.1622, 0.0274, 0.5254], ["O", "9b", 0.1748, 0.7979, 0.8999]], "relaxed_in": "r²SCAN", "starting_structure": "a calculated one from the Materials Project"}, "ground_state": {"method": "r²SCAN", "program": "our DFT code", "energy_above_hull_meV_per_atom": 0, "magnetic_order": "none"}, "notes_on_the_results": {"notes": ["Charges from +2 to −2 were calculated, in a supercell of 100 atoms whose images lie 10.9 Å apart. There, at one mean-value k-point, away from Γ, VASP relaxed 21 defect structures with PBEsol, and then, with r²SCAN, the best at each charge that the defect held. A relaxation stops, often at its first step in the second functional, once it is predicted to gain under 4 meV more in the first or 8 meV in the second, and that gain is counted. One that runs out of steps may have up to 50 meV left. The size correction (after Kumagai and Oba) uses a static permittivity of 5.2 to 6.0 by axis. Of two sites it is on the one that is lowest at a charge of 0, by 0.35 eV in PBEsol. Its other charges were started only there, and on another site its levels may differ.", "VASP then ran HSE06 on four of the defect's structures and on the perfect cell, with the atoms held. Those are the states that were stable in r²SCAN or might become so, and the hybrid hasn't tested any other charge. The valence-band top is the perfect cell's highest level, moved by r²SCAN's step from its k-point to the true top, and the gap of 7.8 eV is HSE06's by our DFT code.", "Its levels in HSE06 aren't settled, since the study in r²SCAN, with self-interaction taken out, traps a hole on it, and the hybrid binds it less than that study does, and by under 0.6 eV if at all, on a structure from that study.", "Counting from the valence-band top, the study from r²SCAN's energies, in the same gap, has (+1/0) at 1.74 eV; (0/−1) at 5.92 eV; (−1/−2) at 6.67 eV. That study's energy at a charge of +1 isn't plain r²SCAN's, whose self-interaction tends to spread a carrier. The trapped hole's energy is taken from its orbital, as calculated in the same structure without that carrier.", "These further numbers aren't settled. By HSE06's own states, at +1, 0, −1 and −2, (+1/0) lies 0.59 eV above the valence-band top, (0/−1) lies 1.65 eV below the conduction-band bottom and (−1/−2) lies 1.19 eV below the conduction-band bottom."]}, "run_times": {"this_property": ["Our DFT code, r²SCAN single point (25 atoms, 54 k-points): 15 s on 4 vCPUs (AMD EPYC).", "Our DFT code, HSE06 single point (25 atoms, 3×3×3 k-mesh): 25 s on 16 vCPUs (AMD EPYC).", "Our DFT code, r²SCAN single point with band energies (25 atoms, 80 k-points, bands at 4 k-points): 16 s on 4 vCPUs (AMD EPYC).", "Our DFT code, r²SCAN DFPT Γ-point phonons, permittivity and Born charges with their ground state (25 atoms, 54 k-points, further k-points of its own for the field's response): 46 s on 16 vCPUs (AMD EPYC).", "pydefect, finite-size charge corrections, 30 runs: 2 to 5 s each on 4 vCPUs, summing to 75 s.", "Its runs, timed or not, include those on the perfect crystal, and the semilocal search for the defect's structures."]}}